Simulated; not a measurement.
{"series": "Capture at the levels of Hf_Al–Mg_Al in α-Al₂O₃", "what_changes": "the charge", "about": "These values are gathered from the members' own records, and the series may have further members that aren't given here. A pair of members is compared in the methods that have both. The methods disagree on it if two put it in opposite orders, each by more than any stated margin, and it's otherwise too close to tell if one is within that margin. Signs are counted likewise. A percentage is null where the mean size is within the margin. Agreement between methods doesn't show that they're right.", "quantities": [{"quantity": "the level above the valence band, in eV", "methods_and_checks": ["DFT, in supercells of 120 to 224 sites, with the screened hybrid HSE06, r²SCAN with 1/ε∞ of exact exchange (DD-r²SCAN), the middle-range hybrid HISS and plain r²SCAN. Each has its own band edges and its own curves, along the line between the two charges' minima. A small v is a vacancy. HSE06's levels passed their lab check, missing 55 measured ones, mostly in Si, Ge and GaN, by 0.13 eV on average (10% of the gap), while HISS's and r²SCAN's failed it. HSE06's differences within a host missed by 0.14 eV, nearly their own mean size, its only three in oxides were about 0.4 eV too shallow, and no gate oxide or silicon nitride was checked."], "members": [{"member": "(+1/0)", "note": "Its own record has further notes.", "HSE06": 0.38, "DD-r²SCAN": 1.37, "HISS": 0.83}, {"member": "(0/-1)", "HSE06": 7.26, "DD-r²SCAN": 8.26, "HISS": 7.91, "r²SCAN": 6.43}, {"member": "(-1/-2)", "note": "Its own record has further notes.", "HSE06": 7.63, "DD-r²SCAN": 8.91, "HISS": 8.47, "r²SCAN": 6.9}], "agreement": {"margin": 0.03, "all methods": {"on_each_member's_sign": {"agree": 3, "disagree": 0}, "on_each_pair's_order": {"agree": 3, "disagree": 0}}, "DD-r²SCAN against HSE06": {"on_each_member's_sign": {"agree": 3, "disagree": 0}, "on_each_pair's_order": {"agree": 3, "disagree": 0}, "mean_difference": 1.09, "mean_absolute_difference_as_percent_of_the_mean_size": 21.4, "mean_absolute_difference_in_changes_between_members_as_percent_of_their_mean_size": 4.0}, "HISS against HSE06": {"on_each_member's_sign": {"agree": 3, "disagree": 0}, "on_each_pair's_order": {"agree": 3, "disagree": 0}, "mean_difference": 0.647, "mean_absolute_difference_as_percent_of_the_mean_size": 12.7, "mean_absolute_difference_in_changes_between_members_as_percent_of_their_mean_size": 5.4}, "r²SCAN against HSE06": {"on_each_member's_sign": {"disagree": 0}, "on_each_pair's_order": {"disagree": 0}, "mean_difference": -0.78, "mean_absolute_difference_as_percent_of_the_mean_size": 10.5, "mean_absolute_difference_in_changes_between_members_as_percent_of_their_mean_size": 27.0}}}, {"quantity": "the mean of the two charges' relaxation energies, in eV", "methods_and_checks": ["DFT, in supercells of 120 to 224 sites, with the screened hybrid HSE06, r²SCAN with 1/ε∞ of exact exchange (DD-r²SCAN), the middle-range hybrid HISS and plain r²SCAN. Each has its own band edges and its own curves, along the line between the two charges' minima. A small v is a vacancy. These missed their lab check: 20 in HSE06, mostly in GaN, were too large by 0.17 eV on average (53% of their mean), as an offset and not a factor, though changes within a host were good to 28%."], "members": [{"member": "(+1/0)", "note": "Its own record has further notes. HSE06's, DD-r²SCAN's and HISS's rest on an extended curve.", "HSE06": 1.43, "DD-r²SCAN": 1.66, "HISS": 1.65}, {"member": "(0/-1)", "HSE06": 1.13, "DD-r²SCAN": 1.19, "HISS": 1.18, "r²SCAN": 1.11}, {"member": "(-1/-2)", "note": "Its own record has further notes. HSE06's rests on an extended curve. In r²SCAN the relaxation energy of Hf_Al–Mg_Al(-2) is from a calculated point that the curves leave out, where the carrier has partly spread.", "HSE06": 2.27, "DD-r²SCAN": 2.39, "HISS": 2.4}]}, {"quantity": "the classical barrier to capturing an electron, in eV, where the level is in the gap and the curves give one under 2.5", "methods_and_checks": ["DFT, in supercells of 120 to 224 sites, with the screened hybrid HSE06, r²SCAN with 1/ε∞ of exact exchange (DD-r²SCAN), the middle-range hybrid HISS and plain r²SCAN. Each has its own band edges and its own curves, along the line between the two charges' minima. A small v is a vacancy. These missed their lab check: half of 16 in HSE06 were 0.12 to 2.3 eV where the measured activation energy is under 0.09, so a high one doesn't show that the real capture is slow."], "members": [{"member": "(+1/0)", "note": "Its own record has further notes. HSE06's is over 2.5."}, {"member": "(0/-1)", "HSE06": 0.02, "HISS": 0.03, "r²SCAN": 0.03}, {"member": "(-1/-2)", "note": "Its own record has further notes."}]}]}